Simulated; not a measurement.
{"formula": "Y4RhIn", "space_group": "C2/c", "property": "electric field gradients and quadrupole couplings", "method": {"name": "r²SCAN", "program": "dft", "known_error": "These runs use the DFT code's usual PAW data, as the ground state did."}, "notes": ["The gradients are for atoms at rest. Vzz is the tensor's principal value of largest size. A coupling is the size of eQVzz/h, for the isotope's tabulated quadrupole moment Q (Stone, IAEA, INDC(NDS)-0833, 2021). A site's number counts its element's sites in the structure's order.", "Spin–orbit coupling is left out, which can move the gradients at and beside In. In our tests it moved some heavy elements' by next to nothing, and Bi's in Bi₂Se₃ by over half.", "The gradients are those of the magnetic state, whose order, uneven filling of the orbitals or slight distortion can give a site a gradient or an asymmetry that the structure's symmetry forbids. Where it makes a site's atoms differ, the largest is given. An NQR line leaves out the hyperfine field of that order, which would split it."], "caution": "Some of these results are doubtful; see the notes after them.", "values": {"sites": {"Y1": {"Vzz_1e21_V_per_m2": -4.3, "asymmetry": 0.35}, "Y2": {"Vzz_1e21_V_per_m2": 3.32, "asymmetry": 0.99}, "Rh": {"Vzz_1e21_V_per_m2": 10.4, "asymmetry": 0.28}, "In": {"Vzz_1e21_V_per_m2": 9.81, "asymmetry": 0.77, "Vzz_axis": "along c", "isotope": "115In", "quadrupole_coupling_size_MHz": 183, "highest_NQR_line_MHz": 29.0}}}, "structure": {"cell": {"a": 8.785, "b": 12.965, "c": 6.143, "beta": 107.31}, "sites": [["Y", "8f", 0.1092, 0.168, 0.0464], ["Y", "8f", 0.2121, 0.4213, 0.394], ["Rh", "4e", 0, 1.0007, 0.25], ["In", "4e", 0, 0.625, 0.25]], "relaxed_in": "r²SCAN", "starting_structure": "a calculated one from the Alexandria database"}, "ground_state": {"method": "r²SCAN", "program": "dft", "energy_above_hull_meV_per_atom": 78, "magnetic_order": "ferromagnetic", "kind_of_order_is_decided_in_this_method": false}, "notes_on_the_results": {"notes": ["At Y1, Y2 and Rh, a coarser mesh of k-points may change the gradient by up to a quarter, or by 0.04 × 10²¹ V/m² where it is small.", "Where the asymmetry is near 1, Vzz's sign and axis say little.", "The remaining notes are on the crystal's structure and ground state.", "The crystal lies 78 meV per atom above another structure of this formula, one built by analogy with a form of Tb₄RhIn, in space group F-43m.", "The magnetic order is undecided, since a rougher run with opposed spins, which are slight within the atomic spheres, ended near or below parallel spins and wasn't followed up. DFT often gives a metal weak moments that the real one lacks, so this one's may not be real."]}, "run_times": {"this_property": ["r²SCAN single point with electric field gradients (12 atoms, 576 k-points, spin-polarised): 7.2 min on 16 vCPUs (Intel Xeon).", "r²SCAN single point with electric field gradients on a coarser k-mesh as a check (12 atoms, 288 k-points, spin-polarised): 2.3 min on 16 vCPUs (Intel Xeon).", "Together these used 2.5 vCPU-hours."]}}